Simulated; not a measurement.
{"formula": "Cm2PoS2", "space_group": "P-3m1", "property": "altermagnetism and spin splitting", "method": {"name": "r²SCAN+rVV10", "program": "dft", "known_error": "Its classing of a given order agreed with a second analysis for all 137 antiferromagnets in our tests, so it is as sure as the calculated order and structure."}, "notes": ["In the calculated order, spins are opposed in all of the Cm–Cm pairs at 4.42 Å and in none at 4.59 Å. The real crystal's pattern can be another.", "The values leave out spin–orbit coupling.", "The remaining notes are on the crystal's structure and ground state.", "Rough estimates, from structures that learned potentials relaxed, put some other structures of this formula higher, and DFT didn't calculate them.", "Nearly all the compounds of Cm and Po from which the hull is built are copies of like elements' compounds, so a missing competing phase is likelier than usual.", "Without spin–orbit coupling, the gap in r²SCAN+rVV10 of a compound of Pb, Bi or Po can be far wider than the real one, as it is in PbTe and Bi₂Te₃.", "With spin–orbit coupling a gap in r²SCAN+rVV10 is usually too narrow, so it needn't be nearer the real one than the gap without.", "r²SCAN+rVV10 can choose the wrong magnetic order, or give one to a crystal that really has none."], "values": {"is_altermagnet": false, "largest_spin_moment_within_a_sphere_μB": 6.68}, "structure": {"cell": {"a": 4.587, "c": 7.781}, "sites": [["Cm", "2d", "1/3", "2/3", 0.2727], ["Po", "1a", 0, 0, 0], ["S", "2d", "1/3", "2/3", 0.634]], "relaxed_in": "r²SCAN+rVV10", "starting_structure": "a guess, made by putting other elements into another crystal's structure, with its cell estimated from like compounds, by learned potentials and a fit to DFT's volumes"}, "ground_state": {"method": "r²SCAN+rVV10", "program": "dft", "energy_above_hull_meV_per_atom": 0, "magnetic_order": "antiferromagnetic"}, "notes_on_the_results": {"notes": ["It isn't an altermagnet, since an inversion takes one spin's atoms to the other's, which makes the two spins' bands the same at every k-point. None of the orders that were searched is one."]}}